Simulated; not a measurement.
{"formula": "FeAl2F9", "space_group": "P-3m1", "property": "magnetic ground state among collinear orders", "method": {"name": "r²SCAN+U (U = 2.5 eV on Fe)", "program": "dft", "known_error": "On oxides and halides with a U in our tests, it told rightly whether a magnet has a net moment or is an antiferromagnet in 158 of 184, missed measured ordered moments by 0.3 μB on average, and gave an order to 10 of 11 that really have none. Its competing phases and elements may have used one too. Put on one zero, their energies agreed within 0.13 meV per atom in nine of ten, but about one magnetic run in fifty ended in another state."}, "notes": ["The moments are spins alone, and a site's is that within a sphere whose radius is about 0.4 of its atom's shortest bond.", "A label such as F2 counts that element's sites, in the structure's order.", "In our tests on five chlorides and bromides, the gap in r²SCAN with a U was up to 1.5 eV too narrow. We have tested no fluoride, whose gap may be several eV too narrow.", "The nearest spins form triangles, whose three spins can't all be opposed. So a non-collinear order, which this search leaves out, may be lower."], "caution": "Some of these results are doubtful; see the notes after them.", "structure": {"cell": {"a": 5.204, "c": 6.405}, "sites": [["Fe", "1a", 0, 0, 0], ["Al", "2d", "1/3", "2/3", 0.3423], ["F", "3f", 0.5, 0, 0.5], ["F", "6i", 0.1721, 0.8279, 0.1773]], "relaxed_in": "r²SCAN+U (U = 2.5 eV on Fe)", "starting_structure": "a calculated one, made by putting other elements into a structure from the Materials Project or the Crystallography Open Database and relaxing it with the learned potential PET-OMat"}, "values": {"magnetic_order": "antiferromagnetic", "kind_of_order_is_decided_in_this_method": true, "net_moment_μB_per_formula_unit": 0.0, "site_moments_μB": {"Fe": [4.13, -4.13], "F2": [0.08, -0.08]}, "list_of_orders": [{"order": "the ground state's order (spins opposed in 2/3 of the Fe–Fe pairs at 5.20 Å and all at 6.40 Å)", "energy_meV_per_magnetic_atom": -2.4}, {"order": "spins opposed in 2/3 of the Fe–Fe pairs at 5.20 Å and none at 6.40 Å", "energy_meV_per_magnetic_atom": -2.4}, {"order": "spins opposed in none of the Fe–Fe pairs at 5.20 Å and all at 6.40 Å", "energy_meV_per_magnetic_atom": -0.1}, {"order": "parallel spins", "energy_meV_per_magnetic_atom": 0}]}, "ground_state": {"method": "r²SCAN+U", "program": "dft", "energy_above_hull_meV_per_atom": 25}, "notes_on_the_results": {"notes": ["By their coarse meshes of k-points, the list's energies can be several meV off.", "Spins are opposed in 2/3 of the Fe–Fe pairs at 5.20 Å and in all at 6.40 Å. The spins form alternating (011) layers, 3.7 Å apart.", "This is the lowest state found from five collinear starts. The list's distances and energies, per Fe, are from rougher runs with fewer k-points, on the structure relaxed from parallel spins. With the full k-points, and relaxed only where that promised a gain, this state lies 2.4 meV per Fe below parallel spins. Relaxing this order promised next to no gain, so its structure is the one to which the parallel start relaxed. The list leaves out the state without moments, which lies at +3714."]}}